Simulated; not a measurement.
{"formula": "CaAl2S4", "space_group": "Cccm", "property": "elastic stiffness", "method": {"name": "r²SCAN, from the stresses under strains of about 1% with the atoms relaxed, at 0 K", "program": "dft", "known_error": "In our tests of r²SCAN on semiconductors and insulators without moments, the bulk modulus was typically 6% from the measured one (167 crystals), and the shear modulus 4%, mostly too high (57)."}, "notes": ["The constants are the independent ones, in Voigt's notation, with x along a and y in the plane of a and b.", "The first three moduli are a polycrystal's, as Hill's means of Reuss's and Voigt's bounds, and they give the sound speeds and the Debye temperature. The hydrostatic bulk modulus is a single crystal's, in the limit of zero pressure. The minimum conductivity is Cahill's estimate of what vibrations alone would carry in the same solid fully disordered, at high temperature, and isn't the crystal's.", "An elastically stable crystal can still have unstable vibrations.", "The remaining notes are on the crystal's structure and ground state.", "The gap in r²SCAN is typically 20 to 30% too narrow, by our tests."], "caution": "The crystal's structure or ground state is in some doubt; see the notes after the results.", "values": {"bulk_modulus_GPa": 44.4, "shear_modulus_GPa": 26.3, "young_modulus_GPa": 65.9, "poisson_ratio": 0.25, "elastically_stable": true, "elastic_constants_GPa": {"C11": 146, "C12": 21.5, "C13": 22.4, "C22": 68.9, "C23": 21.1, "C33": 74.3, "C44": 13.0, "C55": 26.8, "C66": 29.4}, "density_g_per_cm3": 2.4, "hydrostatic_bulk_modulus_GPa": 42.3, "bulk_modulus_bounds_GPa": [42.3, 46.6], "shear_modulus_bounds_GPa": [23.8, 28.8], "universal_anisotropy_index": 1.1, "bulk_over_shear_modulus": 1.69, "young_moduli_along_x_y_z_GPa": [136, 61.3, 66.0], "linear_compressibilities_along_x_y_z_per_TPa": [3.88, 10.4, 9.32], "longitudinal_sound_speed_km_per_s": 5.76, "transverse_sound_speed_km_per_s": 3.31, "mean_sound_speed_km_per_s": 3.68, "debye_temperature_K": 391, "minimum_lattice_thermal_conductivity_W_per_m_K": 0.88}, "structure": {"cell": {"a": 5.938, "b": 10.189, "c": 10.188}, "sites": [["Ca", "4a", 0, 0, 0.25], ["Al", "8l", 0.0012, 0.2631, 0], ["S", "8k", 0.25, 0.25, 0.1674], ["S", "8l", 0.23, 0.9163, 0]], "relaxed_in": "r²SCAN", "starting_structure": "a calculated one from the Alexandria database"}, "ground_state": {"method": "r²SCAN", "program": "dft", "energy_above_hull_meV_per_atom": 14, "magnetic_order": "none"}, "notes_on_the_results": {"notes": ["The remaining notes are on the crystal's structure and ground state.", "The crystal lies 14 meV per atom above another structure of this formula, one from the Materials Project in space group Fddd."]}, "run_times": {"this_property": ["r²SCAN relaxation in a fixed cell for the elastic constants, 7 runs (14 atoms, 75 k-points): from 6 s (3 steps) to 11 s (5 steps) on 16 vCPUs (AMD EPYC), summing to 65 s."]}}